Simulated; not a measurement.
{"material": "amorphous Sb₄₉Te₅₁", "nominal_atomic_percent": {"Sb": 49.0, "Te": 51.0}, "how_its_cells_were_made": "A learned potential (a NEP) cooled 6 melts of about 100 atoms (starting temperature 1200 K) at 0.7 to 6.3 K/ps, under 0.3 GPa, and another, PET-MAD, annealed them. VASP, in r²SCAN+rVV10 without spin, then relaxed each glass's atoms and volume at 0 K. The melts were cooled under a load, which was chosen to bring six trial glasses near their measured densities. So fast a quench leaves more disorder than a real glass has, and the composition may really crystallise or unmix.", "cell": "Number 2 of 6. One cell's values scatter about the glass's.", "atoms_in_the_cell": {"Sb": 50, "Te": 52}, "structure": {"method": "A learned potential's quench, last relaxed in r²SCAN+rVV10 by our DFT code.", "cubic_cell_side_angstrom": 15.342, "positions_angstrom": {"Sb": [[11.57, 8.66, 1.79], [10.92, 1.93, 13.22], [13.02, 8.53, 8.97], [11.43, 10.57, 13.64], [13.7, 15.12, 4.45], [7.87, 12.42, 10.35], [4.65, 7.27, 7.25], [6.7, 10.48, 1.97], [11.89, 1.81, 7.18], [15.17, 14.64, 15.14], [2.86, 1.46, 13.86], [3.26, 13.46, 1.35], [14.09, 4.49, 9.16], [0.08, 14.3, 10.49], [8.55, 2.91, 4.46], [12.49, 13.14, 8.15], [6.31, 1.63, 12.53], [8.38, 0.84, 1.63], [5.56, 4.15, 13.85], [10.94, 5.98, 6.31], [4.24, 9.46, 11.18], [15.34, 5.9, 3.27], [2.23, 3.92, 7.2], [3.95, 4.36, 2.71], [1.93, 8.22, 7.44], [0.87, 13.35, 4.66], [3.82, 5.34, 9.25], [10.06, 13.86, 1.22], [11.74, 14.76, 14.42], [7.87, 7.03, 3.84], [14.7, 10.98, 5.17], [15.14, 6.94, 14.83], [5.02, 13.64, 5.19], [6.29, 14.43, 0.54], [6.98, 13.14, 3.05], [7.71, 7.04, 10.4], [0.67, 11.08, 13.74], [9.43, 14.1, 5.5], [4.52, 6.51, 0.86], [8.29, 2.77, 10.7], [4.17, 1.68, 6.87], [8.19, 12.52, 14.77], [3.26, 8.6, 2.52], [10.18, 10.04, 6.19], [2.77, 10.99, 7.7], [14.19, 0.03, 7.27], [13.5, 3.09, 14.21], [4.18, 14.27, 10.22], [3.09, 11.39, 4.84], [11.86, 6.51, 12.6]], "Te": [[13.65, 3.93, 6.03], [8.78, 5.09, 12.3], [12.93, 8.12, 6.13], [5.78, 7.46, 12.46], [10.33, 5.52, 3.51], [9.09, 13.94, 12.5], [10.13, 14.75, 8.22], [5.48, 9.19, 4.28], [2.78, 4.26, 13.18], [8.68, 7.61, 6.91], [11.33, 6.39, 9.61], [15.09, 8.41, 1.99], [2.18, 8.77, 13.84], [9.27, 9.29, 11.37], [14.32, 5.09, 12.1], [10.88, 10.46, 9.37], [0.15, 0.96, 12.64], [1.89, 7.27, 10.17], [12.22, 12.25, 4.84], [5.83, 9.36, 8.77], [9.89, 8.52, 14.82], [13.53, 8.91, 12.63], [6.08, 4.65, 4.72], [0.03, 2.26, 4.57], [11.09, 1.17, 4.12], [6.76, 4.07, 8.69], [12.3, 2.51, 9.98], [12.56, 11.15, 0.84], [1.68, 0.96, 1.1], [12.53, 5.43, 0.15], [4.02, 1.7, 10.87], [6.69, 14.7, 9.13], [9.21, 3.48, 7.23], [12.8, 13.57, 11.01], [3.61, 0.63, 4.25], [2.65, 14.84, 7.86], [2.63, 13.27, 13.94], [15.23, 11.36, 7.96], [13.14, 0.91, 1.06], [0.63, 12.46, 1.99], [9.49, 9.76, 3.39], [9.18, 2.86, 15.23], [1.19, 4.8, 0.93], [2.47, 6.55, 4.55], [1.32, 11.79, 11.09], [7.26, 0.55, 5.58], [5.07, 2.48, 0.77], [4.32, 10.8, 0.56], [5.79, 11.78, 12.13], [7.87, 11.73, 6.47], [7.31, 6.54, 1.05], [0.87, 2.59, 9.26]]}}, "density": {"method": "The volume that VASP's r²SCAN+rVV10 gave after the learned potential's quench.", "known_error": "It was about 4% under the measured density in 32 chalcogenide glasses and films.", "g_per_cm3": 5.85}, "thermal_conductivity": {"method": "Calculated by the harmonic theory of Allen and Feldman, in r²SCAN+rVV10 without spin, by our plane-wave PAW DFT code. That relaxed the cell's atoms again at its volume, to 0.003 eV/Å, and found its force constants by perturbation theory, at 300 eV and Γ. They were interpolated to 4×4×4 wavevectors. The long-ranged forces of the Born charges are left out in this cell, where the filled and empty levels at that k-point, which may be a defect's, lie within 0.5 eV, and the levels there are smeared by 0.05 eV. A mode's diffusivity sums its couplings to the others by the heat flux, and we gave that sum's delta function a Gaussian's standard deviation of 0.26 meV, which is four spacings of the lower half of the modes. The modes have Bose–Einstein statistics, and the structure is frozen at every temperature. Anharmonicity, the long free paths of sound waves, any electrons' heat and a film's interfaces are left out.", "known_error": "It usually reads low, and it failed its check on changes. For about 35 chalcogenide glasses and films at room temperature, it gave a median of about 0.75 of the measured value, and 0.6 to 1.15 for eight in ten. Most bulk selenides read about 0.7, as did Ge₂Sb₂Te₅, the best-measured film, while one laboratory's films and two Te-rich glasses mostly read high. It followed the changes among bulk Ge–Ga–Se glasses, but among like tellurides it did worse than assuming none. Other temperatures are unchecked, and many such glasses soften or crystallise below 600 K.", "cautions": ["Some of these results are doubtful; see the notes after them."], "at_300_k_w_per_m_k": 0.157, "along_x_y_and_z_at_300_k_w_per_m_k": [0.176, 0.161, 0.134], "by_temperature_w_per_m_k": {"100 K": 0.147, "150 K": 0.153, "200 K": 0.155, "250 K": 0.157, "300 K": 0.157, "400 K": 0.158, "500 K": 0.158, "600 K": 0.158}, "notes_on_the_results": {"cautions": ["In this cell, some interpolated modes away from Γ are imaginary, and are left out.", "In this cell, halving or doubling the Gaussian changes the value at 300 K by 13%.", "In this cell, halving or doubling the Gaussian changes the value at 100 K by 14%."]}}, "notes_on_the_results": {"remarks": ["4 of the 6 melts showed Bragg peaks at first, and ended amorphous only when cooled again, faster."]}, "run_times": ["r²SCAN+rVV10 relaxation, perturbation theory and Allen–Feldman sums in our DFT code (102 atoms): 3,965 s on 16 vCPUs (AMD EPYC)."]}